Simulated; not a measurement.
{"formula": "KAgPuS3", "space_group": "P2_1/m", "property": "effective masses", "method": {"name": "r²SCAN+rVV10 without spin–orbit coupling or phonons, as the bare bands' conductivity masses, averaged over each edge's carriers at 300 K", "program": "The DFT code and BoltzTraP2 26.3.1", "known_error": "We have no test on magnets or on bands as narrow as its electrons', whose masses depend strongly on the functional, and whose real carriers often hop as small polarons."}, "notes": ["A carrier's mass is the harmonic mean over directions.", "The distance to the next band is the least at one k-point, among the states within 0.1 eV of the edge.", "The masses are averaged over magnetic domains.", "The moments are held in their order, which a real crystal may have lost at 300 K. Another order, even of nearly the same energy, can halve or double a heavy mass.", "Values are capped at 50 mₑ. A heavier mass is only rough, and the interpolation's noise can make it far too light.", "The magnetic cell is 4 times as large as the crystal's primitive cell. That folds the bands, so the next band can be the same one, brought from another wavevector.", "In reality an actinide's 5f bands are much changed by spin–orbit coupling and by correlation, which are left out, so the figures for any edge that is made of them are only a rough guide.", "The remaining notes are on the crystal's structure and ground state.", "A partly filled 5f shell has several states in r²SCAN, and a calculation can end in one that is up to 0.1 eV per atom above the lowest, with another gap and another ranking of the magnetic orders.", "r²SCAN puts the filled 5f levels of plutonium too high and the empty ones too low, so the real gap may be much wider than r²SCAN's.", "r²SCAN+rVV10 can choose the wrong magnetic order, or give one to a crystal that really has none."], "caution": "Some of these results are doubtful; see the notes after them.", "values": {"electron_mass_mₑ": "over 50", "electron_masses_by_direction_mₑ": {"along [101]": 23, "along b": "over 50", "at 5° from [10−1]": "over 50"}, "electron_density_of_states_mass_mₑ": 16, "effective_density_of_conduction_states_at_300_K_per_cm3": 1.5e+21, "distance_to_the_next_conduction_band_of_its_spin_eV": 0.0, "hole_mass_mₑ": 1.9, "hole_masses_by_direction_mₑ": {"along b": 0.66, "along a": "over 50", "normal to the ab plane": "over 50"}, "hole_density_of_states_mass_mₑ": 5.5, "effective_density_of_valence_states_at_300_K_per_cm3": 3.3e+20, "distance_to_the_next_valence_band_of_its_spin_eV": 0.11}, "structure": {"cell": {"a": 8.387, "b": 4.101, "c": 9.173, "beta": 105.54}, "sites": [["K", "2e", 0.2118, 0.25, 0.2543], ["Ag", "2e", 0.0784, 0.25, 0.597], ["Pu", "2e", 0.6792, 0.25, 0.1551], ["S", "2e", 0.1213, 0.25, 0.8774], ["S", "2e", 0.54, 0.25, 0.8494], ["S", "2e", 0.7576, 0.25, 0.4547]], "relaxed_in": "r²SCAN+rVV10", "starting_structure": "a calculated one from the Alexandria database"}, "ground_state": {"method": "r²SCAN+rVV10", "program": "dft", "energy_above_hull_meV_per_atom": 38, "magnetic_order": "antiferromagnetic", "kind_of_order_is_decided_in_this_method": false}, "notes_on_the_results": {"notes": ["Electrons: 23.3 mₑ along [101], 71 along b and 620 at 5° from [10−1], with a harmonic mean of 51. Their density-of-states mass, with all bands and valleys, is 15.6 mₑ. At the edge's own wavevector, the next band of its spin lies 0.07 eV higher. Among the states within 0.1 eV of the edge, that vertical distance falls to zero.", "Holes: 0.66 mₑ along b, 52 along a and 440 normal to the ab plane, with a harmonic mean of 1.95. Their density-of-states mass, with all bands and valleys, is 5.54 mₑ. At the edge's own wavevector, the next band of its spin lies 0.21 eV lower. Among the states within 0.1 eV of the edge, that vertical distance falls to about 0.11 eV.", "The gap of these bands, 0.30 eV, is well under HSE06's, 1.05, so their edges may be other states than the real ones, or have other shapes.", "The remaining notes are on the crystal's structure and ground state.", "The crystal lies 38 meV per atom above another structure of this formula, one built by analogy with a form of KAgNpS₃, in space group Cmcm.", "The ground state's moments on plutonium are the spins alone, without the orbital moments that spin–orbit coupling brings. The real moments on plutonium, and their order, may be quite different, or they may vanish.", "In its magnetic order, a distortion shifts atoms by up to 0.02 Å, which is averaged out in the structure that is given.", "The ground state's band edges weren't searched for again with spin–orbit coupling, so its gap with that may be too wide."]}, "run_times": {"this_property": ["r²SCAN+rVV10 single point with band energies, 9 runs (48 atoms, 48 k-points, spin-polarised): from 18 min to 63 min (both of those: bands at 160 k-points) on 16 vCPUs, summing to 6.6 h.", "BoltzTraP2, band interpolation and Boltzmann transport (48 atoms, 30 bands, 512 irreducible k-points): 11 s on 4 vCPUs (Intel Xeon).", "Together these used 106 vCPU-hours."]}}